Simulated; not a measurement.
{"material": "amorphous Si₅₂La₃₅Al₁₃ oxynitride with 37% N", "nominal_atomic_percent": {"Al": 5.23, "La": 14.08, "N": 22.11, "O": 37.65, "Si": 20.92}, "how_its_cells_were_made": "The learned potential PET-MAD-S 1.6 cooled 6 melts of about 99 atoms (starting temperature 3800 to 4300 K) at 84 to 95 K/ps, with its pressure corrected to DFT's, to 45% of their starting temperature, and then to 300 K in a few ps. VASP, in r²SCAN+rVV10 without spin, then relaxed each glass's atoms and volume at 0 K. Springs kept the hot anions from pairing. So fast a quench leaves more disorder than a real glass has, and the composition may really crystallise or unmix.", "cell": "Number 5 of 6. One cell's values scatter about the glass's.", "atoms_in_the_cell": {"Al": 5, "La": 14, "N": 21, "O": 37, "Si": 20}, "structure": {"method": "A learned potential's quench, last relaxed in r²SCAN+rVV10 by our DFT code.", "cubic_cell_side_angstrom": 11.12, "positions_angstrom": {"Al": [[6.06, 3.75, 7.15], [8.05, 0.99, 3.04], [6.71, 7.47, 0.03], [6.7, 1.21, 5.26], [2.27, 8.8, 5.69]], "La": [[10.61, 5.21, 10.31], [9.6, 2.68, 5.46], [9.32, 9.44, 5.37], [5.41, 10.63, 0.27], [3.59, 4.35, 1.37], [8.23, 8.23, 8.51], [0.02, 2.74, 2.08], [0.25, 10.72, 9.6], [7.91, 4.87, 2.07], [3.4, 7.57, 9.64], [5.45, 7.22, 5.17], [2.29, 2.26, 5.7], [7.5, 0.88, 8.42], [0.69, 5.63, 4.85]], "N": [[10.62, 7.05, 0.8], [3.98, 6.56, 2.48], [2.42, 0.68, 9.67], [7.72, 7.66, 6.19], [1.36, 0.55, 3.17], [6.31, 3.84, 9.04], [8.07, 0.7, 10.8], [3.8, 9.83, 5.18], [2.59, 9.08, 2.86], [3.62, 3.29, 10.34], [1.15, 4.72, 1.01], [2.75, 7.2, 4.95], [9.23, 5.07, 5.86], [9.61, 2.07, 9.04], [4.13, 0.21, 2.55], [5.41, 8.86, 3.18], [3.45, 2.59, 3.13], [7.29, 9.19, 10.81], [4.24, 3.23, 7.56], [5.17, 1.17, 9.31], [6.43, 1.72, 3.46]], "O": [[0.82, 9.58, 4.89], [0.05, 6.62, 6.93], [6.62, 6.95, 1.71], [4.86, 8.29, 0.51], [5.97, 4.39, 0.59], [9.72, 7.32, 4.49], [10.86, 4.18, 7.79], [4.26, 9.8, 9.33], [8.67, 10.25, 7.54], [9.85, 9.61, 0.12], [2.19, 1.89, 0.92], [9.08, 2.43, 3.13], [8.34, 0.52, 4.8], [2.52, 4.51, 6.03], [8.18, 10.66, 2.04], [7.33, 5.91, 4.13], [0.99, 2.94, 9.66], [10.67, 1.15, 0.25], [7.1, 2.52, 6.41], [10.6, 8.68, 8.41], [5.73, 6.49, 9.95], [11.09, 9.35, 2.36], [10.31, 5.11, 2.74], [0.47, 3.23, 4.57], [9.2, 6.07, 8.52], [1.19, 9.12, 11.02], [6.12, 10.99, 6.37], [9.27, 3.34, 0.39], [1.26, 6.75, 2.85], [7.88, 5.86, 10.8], [1.18, 6.75, 9.28], [3.69, 6.14, 7.9], [0.41, 1.76, 7.16], [5.29, 5.03, 6.17], [1.89, 8.57, 7.44], [3.52, 0.25, 7.27], [4.59, 1.3, 5.14]], "Si": [[9.97, 5.48, 7.28], [3.8, 4.82, 7.0], [4.54, 11.01, 6.07], [8.39, 10.31, 0.44], [4.04, 9.79, 3.44], [1.16, 9.98, 3.28], [4.79, 2.88, 9.18], [4.79, 1.58, 3.45], [2.67, 1.21, 2.38], [0.28, 5.94, 1.8], [8.47, 6.49, 5.15], [9.34, 1.87, 10.74], [5.17, 7.66, 2.03], [11.05, 2.65, 8.42], [6.5, 5.02, 10.28], [11.05, 8.68, 0.84], [2.72, 7.39, 3.28], [0.67, 7.66, 8.06], [3.82, 0.2, 8.9], [2.34, 2.2, 10.37]]}}, "density": {"method": "The volume that VASP's r²SCAN+rVV10 gave after the learned potential's quench.", "known_error": "It was 4% from the measured density (root mean square) in 45 oxide glasses and dense films.", "g_per_cm3": 4.26}, "thermal_conductivity": {"method": "Calculated by the harmonic theory of Allen and Feldman, in r²SCAN+rVV10 without spin, by our plane-wave PAW DFT code. That relaxed the cell's atoms again at its volume, to 0.003 eV/Å, and found its force constants by perturbation theory, at 500 eV and Γ. They were interpolated to 4×4×4 wavevectors, with the long-ranged forces of the Born charges. A mode's diffusivity sums its couplings to the others by the heat flux, and we gave that sum's delta function a Gaussian's standard deviation of 1.4 meV, which is four spacings of the lower half of the modes. The modes have Bose–Einstein statistics, and the structure is frozen at every temperature. Anharmonicity, the long free paths of sound waves, any electrons' heat and a film's interfaces are left out.", "known_error": "It usually reads low, and it failed its check on films. For about 55 bulk oxide glasses at room temperature, it gave a median 0.8 of the measured value, and 0.65 to 1.1 for eight in ten. About a quarter of those were measured as diffusivities, which we multiplied by our own heat capacities. For 19 oxide and nitride films the median was 0.8 too, but that range was 0.5 to 1.6, and it predicted the changes between one laboratory's films no better than assuming none. In–Zn and In–Ga–Zn oxides read 0.45 to 0.75, and no oxide of Hf or Zr could be checked. Other temperatures are nearly unchecked, and the cold values can be much lower still, as Si₃N₄'s was at 100 K.", "at_300_k_w_per_m_k": 0.681, "along_x_y_and_z_at_300_k_w_per_m_k": [0.66, 0.672, 0.711], "by_temperature_w_per_m_k": {"100 K": 0.33, "150 K": 0.462, "200 K": 0.559, "250 K": 0.629, "300 K": 0.681, "400 K": 0.75, "500 K": 0.791, "600 K": 0.816}}, "dielectric_response": {"method": "Perturbation theory in r²SCAN+rVV10 by our DFT code, on a shifted 2×2×2 mesh, with the ions' part from the harmonic modes at Γ. One soft mode can dominate that part in a cell.", "known_error": "These weren't themselves checked against measurements. In 356 oxide cells both constants were a median 2% above those of a method in VASP, whose static constant erred by about 25% against measured oxides. That one was 1.6 to 1.8 times too high for five of nine films with much La or Zr, and only 0.4 to 0.6 of the four highest measured constants, those of Nb₂O₅, SrTa₂O₆, LaLuO₃ and a bismuth borate.", "electronic_dielectric_constant": 3.68, "static_dielectric_constant": 13.1, "mean_born_charges_e": {"Al": 2.66, "La": 4.0, "N": -2.45, "O": -2.14, "Si": 3.06}}, "run_times": ["r²SCAN+rVV10 relaxation, perturbation theory with a field and Allen–Feldman sums in our DFT code (97 atoms): 576 s on 16 vCPUs (AMD EPYC)."]}